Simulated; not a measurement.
{"formula": "CoTa2O6", "space_group": "P4_2/mnm", "property": "the electronic and static permittivities, Born charges and optical vibrations at Γ", "method": {"name": "the dielectric response, starting from the crystal as relaxed in r²SCAN+D4", "program": "our DFT code", "run_in": "r²SCAN+D4, with HSE06's ε∞", "by_quantity": ["birefringence: HSE06, on the structure from r²SCAN+D4, of the electrons alone, at long wavelengths; in size", "electronic permittivity: HSE06, on the structure from r²SCAN+D4", "refractive index: HSE06, on the structure from r²SCAN+D4, of the electrons alone, at long wavelengths"], "in_general": "Perturbation theory gives the electronic permittivity and, except in most magnets, the Born charges. Where it can't take the ground state's functional, another stands in. Harmonic vibrations give the ions' part. Against measurements, r²SCAN's electronic permittivity was typically 5% off (HSE06's 2%), at worst 31% high or 66% low, and the top frequency 3%. Across 120 crystals, r²SCAN's static permittivity was typically 4% off below 20, and 21% above. Our DFT code gives the electrons' response and force constants. A repeat uses VASP. Our own scripts take slopes where runs give only forces or Berry phases, impose symmetry and sum rules, find the modes, and apply Gonze and Lee's formulas."}, "values": {"electronic_permittivity": "4.84 (in HSE06, on the structure from r²SCAN+D4)", "static_permittivity": 30.7, "refractive_index": "2.201 (in HSE06, on the structure from r²SCAN+D4)", "birefringence": "0.08 (in HSE06, on the structure from r²SCAN+D4)", "lowest_optical_vibration_at_Γ_in_cm⁻¹": "35 (in r²SCAN+D4)", "highest_vibration_at_Γ_without_the_longitudinal_shift_in_cm⁻¹": "886 (in r²SCAN+D4)", "highest_vibration_at_Γ_with_the_longitudinal_shift_in_cm⁻¹": 886}, "structure": {"cell": {"a": 4.738, "c": 9.11}, "sites": [["Co", "2a", 0, 0, 0], ["Ta", "4e", 0, 0, 0.3307], ["O", "4f", 0.31, 0.31, 0], ["O", "8j", 0.2955, 0.2955, 0.3245]], "relaxed_in": "r²SCAN+D4", "starting_structure": "a measured one from the Crystallography Open Database"}, "notes_on_the_results": {"notes": ["Our DFT code calculated the vibrations at Γ and the Born charges in r²SCAN+D4, from the forces and the Berry phases with atoms moved, for the relaxed crystal, in its magnetic order and averaged over that order's domains. Perturbation theory here doesn't take that functional with spin, so the electronic permittivity is HSE06's, on the same structure. The field's k-mesh was a little too coarse. So the response is corrected by half of the change that PBEsol+U shows from that mesh to a converged one, since HSE06's electronic permittivity changed by about that share in our tests. Uncorrected, its mean is 4.79. In our tests HSE06's electronic permittivity was 5% below the measured one in MnO, and 7 to 25% below PBEsol+U's in four oxides.", "Electronic permittivity ε∞, with the ions held: 4.73 in the plane of a and b and 5.08 along c, with a mean of 4.84. Well below the gap and above the vibrations, the mean gives a refractive index of 2.201, and the birefringence is 0.080, with the higher index for a field along c.", "Born charges in e, as means over directions: Co +2.28 (principal values +1.89, +2.04 and +2.91), Ta +7.43 (principal values +6.29, +7.99 and +8.01), O1 −2.75 (principal values −3.95, −3.04 and −1.25), O2 −2.91 (principal values −5.26, −2.18 and −1.30).", "Static permittivity, with the ions free and the cell held: 30.5 in the plane of a and b and 31.0 along c, with a mean of 30.7. Of the 25.8 that the ions add to the mean, 13.4 comes from the vibration at 219 cm⁻¹ (kinetic energy 73% O, 15% Ta and 12% Co) and 7.74 from that at 285 cm⁻¹ (77% O and 13% Co). The lowest vibration that adds 0.1 or more is at 129 cm⁻¹ (59% Co and 35% Ta), and adds 0.23. The polar vibrations' mean frequency, weighted by what each adds and taken over inverse squares, is 246 cm⁻¹.", "Optical vibrations at Γ, without the longitudinal shift, run from 35 to 886 cm⁻¹, and number 51. The lowest one's kinetic energy is 99% Ta, and the highest one's 99% O. With the field that a long polar wave brings, the polar vibrations reach 874 cm⁻¹ at most, so the highest frequency is still the 886 of one that isn't polar.", "For comparison, the crystal was relaxed again and calculated wholly in PBEsol, with a U of 3.32 eV on Co, without dispersion forces. Its volume there is 0.4% larger. That gives a mean electronic permittivity of 5.88 and a static one of 32.2, with the lowest vibration at 36 cm⁻¹."], "on_the_method": {"caveats": ["Our DFT code calculated the vibrations at Γ and the Born charges in r²SCAN+D4, from the forces and the Berry phases with atoms moved, for the relaxed crystal, in its magnetic order and averaged over that order's domains. Perturbation theory here doesn't take that functional with spin, so the electronic permittivity is HSE06's, on the same structure. The field's k-mesh was a little too coarse. So the response is corrected by half of the change that PBEsol+U shows from that mesh to a converged one, since HSE06's electronic permittivity changed by about that share in our tests. Uncorrected, its mean is 4.79. In our tests HSE06's electronic permittivity was 5% below the measured one in MnO, and 7 to 25% below PBEsol+U's in four oxides."]}}, "run_times": {"this_calculation": ["Our DFT code, r²SCAN+D4 finite-difference Γ-point phonons with their ground state (36 atoms, 32 k-points, spin-polarised): 47 min on 16 vCPUs (AMD EPYC).", "Our DFT code, r²SCAN+D4 single point with Berry-phase polarisation, 31 runs (36 atoms, 72 k-points, spin-polarised): 3.1 to 10 min each on 16 vCPUs, summing to 2.7 h.", "Our DFT code, HSE06 single point (36 atoms, 12 k-points, spin-polarised): 2.7 min on 16 vCPUs (AMD EPYC).", "Our DFT code, HSE06 DFPT permittivity and Born charges with their ground state (36 atoms, 12 k-points, spin-polarised): 37 min on 32 vCPUs (Intel Xeon).", "Our DFT code, PBEsol+U single point, 2 runs (36 atoms, 24 k-points, spin-polarised): 19 to 33 s each on 4 vCPUs (AMD EPYC).", "Our DFT code, PBEsol+U single point, 2 runs (36 atoms, 90 k-points, spin-polarised): 30 to 72 s each on 16 vCPUs.", "Our DFT code, PBEsol+U search for the lowest filling of the orbitals (36 atoms, 12 k-points, spin-polarised, light settings): 2.3 min on 4 vCPUs (AMD EPYC).", "Our DFT code, PBEsol+U single point with band energies, 6 runs (36 atoms, 90 k-points, spin-polarised): from 27 s (bands at 14 k-points) to 1.9 min (bands at 55 k-points) on 16 vCPUs, summing to 6.5 min.", "Our DFT code, PBEsol+U DFPT permittivity and Born charges with their ground state, 2 runs (36 atoms, spin-polarised): 2.4 min (12 k-points) and 10 min (32 k-points, 32-point k-mesh for the field's response in a reduced basis) on 16 vCPUs (AMD EPYC).", "Our DFT code, PBEsol+U relaxation (36 atoms, 24 k-points, spin-polarised, 5 steps): 35 s on 16 vCPUs (Intel Xeon).", "Our DFT code, PBEsol+U DFPT Γ-point phonons, permittivity and Born charges with their ground state (36 atoms, 32 k-points, 32-point k-mesh for the field's response in a reduced basis, spin-polarised): 78 min on 16 vCPUs (AMD EPYC).", "Together these used 103 vCPU-hours."]}}